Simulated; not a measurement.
{"formula": "Cu2CdSiTeS3", "space_group": "Cm", "property": "spin–orbit splittings at the band edges", "method": {"name": "r²SCAN with spin–orbit coupling", "program": "dft", "known_error": "In our tests on 11 semiconductors with no atom heavier than tellurium, r²SCAN's split-off energies were typically 5% under the measured ones (in Carrier and Wei, arXiv:cond-mat/0403409), while its gaps are usually too narrow, and its spin splittings have had only one test against measurement (Sakano et al., arXiv:1205.3005)."}, "notes": ["The bands, and so the gap, were made self-consistent with spin–orbit coupling, with no atom moved.", "Coordinates of k are in the reciprocal axes of the conventional cell.", "The remaining notes are on the crystal's structure and ground state.", "r²SCAN puts Cu's and Ag's filled d levels too high, so such a compound's gap is typically 0.6 to 1.1 eV too narrow, and can close."], "caution": "Some of these results are doubtful; see the notes after them.", "values": {"r²SCAN_gap_without_the_coupling_eV": 1.02, "r²SCAN_gap_with_the_coupling_eV": 1.02, "valence_top_at": "near k = (0.69, 0, −0.16)", "conduction_bottom_at": "Γ", "valence_spin_splitting_meV": 7, "conduction_spin_splitting_meV": 0, "conduction_spin_splitting_coefficient_α_eV_Å": 0.22}, "structure": {"cell": {"a": 7.997, "b": 7.938, "c": 6.551, "beta": 125.76}, "sites": [["Cu", "4b", 0, 0.2243, 0], ["Cd", "2a", 0.4897, 0, 0.4568], ["Si", "2a", 0.9613, 0, 0.4619], ["Te", "2a", 0.3454, 0, 0.7517], ["S", "2a", 0.8821, 0, 0.7249], ["S", "4b", 0.3495, 0.2834, 0.2149]], "relaxed_in": "r²SCAN", "starting_structure": "a calculated one from the Open Quantum Materials Database"}, "ground_state": {"method": "r²SCAN", "program": "dft", "energy_above_hull_meV_per_atom": 58, "magnetic_order": "none"}, "notes_on_the_results": {"notes": ["r²SCAN's gap with the coupling, 1.02 eV, is well under HSE06's with spin–orbit coupling, 1.70, which can make the spin splittings many times too large.", "Without the coupling, neither edge is a threefold level that lies clear of the other bands, so no split-off energy is given.", "Spins at the valence edge: the band's two branches lie 6.8 meV apart. The edge is a valley away from the k-points at which time reversal makes them meet, so it has no linear coefficient. Of such points the band comes nearest to the edge at the zone-boundary point k = (1, 0, −0.5), 24 meV lower, near which its branches part by 2αk, with α of 0.09 eV Å along [0 1 0] and next to nothing across it.", "Spins at the conduction edge: the band's two branches lie within 1 meV of each other. Near Γ they part by 2αk, with a linear coefficient α of 0.22 eV Å along [1 0 0], 0.13 along [0 1 0], and next to nothing at right angles to both. The spins circle round the point at right angles to k, in Rashba's pattern. Their component along any one axis makes up at most 75% of their squared length, with each direction of k weighted by its splitting squared. By the same measure, Rashba's pattern makes up 93%."]}, "run_times": {"this_property": ["r²SCAN+SOC single point with band energies (8 atoms, 60 k-points, with a search for the band edges over many further k-points): 37 s on 16 vCPUs (AMD EPYC)."]}}